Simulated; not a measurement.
{"formula": "SrCa3Pd8", "space_group": "R3m", "property": "relaxed structure and formation energy", "method": {"name": "r²SCAN", "program": "dft", "known_error": "On alloys and other crystals with few anions or none in our tests, it missed measured formation enthalpies by 0.05 eV per atom and volumes by 1.5% on average. Its competing phases and elements may have used any of our builds. Put on one zero, their energies agreed within 0.13 meV per atom in nine of ten, but about one magnetic run in fifty ended in another state."}, "notes": ["A learned potential took the relaxation's first steps, and DFT finished it. No distortion of lower symmetry was looked for, except any that an order of spins or orbitals brings, so the crystal may be unstable against one.", "The hull is built from a list of measured and predicted phases of these elements, in the same method. Most of those were relaxed by a learned potential and then loosely by DFT, which in a few left the potential's cell as it was.", "In our tests the cohesive energies of 22 transition metals missed by 0.4 eV per atom on average, and a compound carries its elements' errors in proportion.", "The states at the Fermi level are averaged over about 0.1 eV.", "A label such as Ca1 counts that element's sites, in the structure's order.", "The formation energy is relative to fcc Sr (ferromagnetic in r²SCAN, unlike the real metal; the moments lower that metal by about 8 meV per Sr atom), fcc Ca and fcc Pd (ferromagnetic in r²SCAN, unlike the real metal; the moments lower that metal by about 10 meV per Pd atom).", "Our list of phases has no other structure of this formula, so none was compared."], "values": {"formation_energy_eV_per_atom": -0.697, "energy_above_hull_meV_per_atom": 5, "cohesive_energy_eV_per_atom": 4.1, "band_gap_eV": 0.0, "states_at_fermi_level_per_eV_per_atom": 0.51, "unenhanced_sommerfeld_coefficient_mJ_per_K2_per_mol_of_atoms": 1.2, "density_g_per_cm3": 7.65, "volume_Å3_per_atom": 19.15, "magnetic_order": "none", "dimensions_of_bonding": 3, "is_polar": true, "nearest_neighbours_Å": {"Pd–Pd": 2.71, "Ca–Pd": 3.14, "Sr–Pd": 3.2}, "neighbours": {"Sr": "12 Pd (3 at 3.20, 6 at 3.21 and 3 at 3.24 Å) and 4 Ca (3 at 3.36 and 1 at 3.37 Å)", "Ca1": "12 Pd (3 at 3.14, 3 at 3.19 and 6 at 3.20 Å), 3 Ca at 3.32 Å and 1 Sr at 3.37 Å", "Ca2": "12 Pd (3 at 3.16, 6 at 3.19 and 3 at 3.20 Å) and 4 Ca at 3.32 Å", "Ca3": "12 Pd (6 at 3.19, 3 at 3.21 and 3 at 3.26 Å), 1 Ca at 3.32 Å and 3 Sr at 3.36 Å", "Pd1": "6 Pd (3 at 2.74 and 3 at 2.76 Å), 3 Sr at 3.20 Å and 3 Ca at 3.21 Å [icosahedron]", "Pd2": "6 Pd at 2.71 Å and 6 Ca (3 at 3.19 and 3 at 3.20 Å) [icosahedron]", "Pd3": "6 Pd at 2.71 to 2.76 Å, 4 Ca (1 at 3.16, 2 at 3.20 and 1 at 3.26 Å) and 2 Sr at 3.21 Å [icosahedron]", "Pd4": "6 Pd (1 at 2.71, 2 at 2.72 and 3 at 2.74 Å), 5 Ca (1 at 3.14 and 4 at 3.19 Å) and 1 Sr at 3.24 Å [icosahedron]"}, "lowest_mixture_of_other_formulas": [{"formula": "CaPd2", "space_group": "Fd-3m", "share_of_atoms": 0.75, "formation_energy_eV_per_atom": -0.716, "structure_is_from": "the Materials Project"}, {"formula": "SrPd2", "space_group": "Fd-3m", "share_of_atoms": 0.25, "formation_energy_eV_per_atom": -0.661, "structure_is_from": "the Materials Project"}], "energy_above_that_mixture_meV_per_atom": 5}, "structure": {"cell": {"a": 5.457, "c": 26.739}, "sites": [["Sr", "3a", 0, 0, 0], ["Ca", "3a", 0, 0, 0.1259], ["Ca", "3a", 0, 0, 0.499], ["Ca", "3a", 0, 0, 0.623], ["Pd", "3a", 0, 0, 0.3119], ["Pd", "3a", 0, 0, 0.8122], ["Pd", "9b", 0.1664, 0.8336, 0.3966], ["Pd", "9b", 0.1673, 0.8327, 0.8944]], "relaxed_in": "r²SCAN", "before_relaxation": {"source": "a calculated one from the Alexandria database", "space_group": "R3m", "cell": {"a": 5.514, "c": 26.901}, "sites": [["Sr", "3a", 0, 0, 0], ["Ca", "3a", 0, 0, 0.1262], ["Ca", "3a", 0, 0, 0.4991], ["Ca", "3a", 0, 0, 0.6232], ["Pd", "3a", 0, 0, 0.312], ["Pd", "3a", 0, 0, 0.8123], ["Pd", "9b", 0.1663, 0.8337, 0.3966], ["Pd", "9b", 0.1673, 0.8327, 0.8946]]}}, "notes_on_the_results": {"notes": ["The relaxed crystal is itself among the listed phases, one from Alexandria.", "No lower state came from starting with parallel spins."]}, "run_times": {"relaxation_and_ground_state": ["The learned potential PET-MAD, first guess at the structure, which DFT may not use (12 atoms): 15 s on 4 vCPUs (AMD EPYC).", "r²SCAN single point, 5 runs (12 atoms): from 18 s (49 k-points, spin-polarised) to 41 s (500 k-points) on 4 vCPUs (AMD EPYC), summing to 2.3 min.", "r²SCAN relaxation (12 atoms, 196 k-points, 4 steps): 10 s on 16 vCPUs (AMD EPYC).", "r²SCAN single point with band energies (12 atoms, 196 k-points, bands at 98 k-points): 18 s on 16 vCPUs (AMD EPYC).", "Together these used 18 vCPU-minutes."]}}